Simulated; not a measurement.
{"formula": "Si5O(PO4)6", "space_group": "R-3", "property": "point defect", "of": {"defect": "O vacancy", "site": ["O", "18f", 0.0647, 0.2092, 0.9593]}, "method": {"name": "HSE06 supercell at one k-point, with the atoms held where r²SCAN left them after a search in PBEsol, and corrected for its size", "program": "VASP 6.6.1, with our DFT code for the band gap and the permittivities, and pydefect 0.10.1 for the correction", "known_error": "Seven anion vacancies' levels were 0.5 eV from measured ones on average."}, "notes": ["Only the nearest neighbours are listed, so longer bonds may be left out.", "The remaining notes are on the crystal's structure and ground state.", "The gap in r²SCAN is typically 20 to 30% too narrow, by our tests."], "caution": "Some of these results are doubtful; see the notes after them.", "values": {"host_band_gap_eV": 7.84, "stable_charges": [2, 0, -1, -2], "transition_levels": [{"charges": "+2/0", "above_valence_band_eV": 2.75, "below_conduction_band_eV": 5.1}, {"charges": "0/-1", "above_valence_band_eV": 7.18, "below_conduction_band_eV": 0.66}, {"charges": "-1/-2", "above_valence_band_eV": 7.59, "below_conduction_band_eV": 0.25}]}, "structure": {"cell": {"a": 7.868, "c": 24.196}, "sites": [["Si", "3a", 0, 0, 0], ["Si", "6c", 0, 0, 0.1799], ["Si", "6c", 0, 0, 0.4342], ["P", "18f", 0.0191, 0.2856, 0.9075], ["O", "3b", 0, 0, 0.5], ["O", "18f", 0.0206, 0.8188, 0.4101], ["O", "18f", 0.0647, 0.2092, 0.9593], ["O", "18f", 0.0804, 0.8742, 0.7783], ["O", "18f", 0.0828, 0.87, 0.1374]], "relaxed_in": "r²SCAN", "starting_structure": "a calculated one from the Materials Project"}, "ground_state": {"method": "r²SCAN", "program": "our DFT code", "energy_above_hull_meV_per_atom": 0, "magnetic_order": "none"}, "notes_on_the_results": {"notes": ["Charges from +2 to −2 were calculated, in a supercell of 108 atoms whose images lie 9.3 Å apart. There, at one mean-value k-point, away from Γ, VASP relaxed 16 defect structures with PBEsol, and then, with r²SCAN, the best at each charge that the defect held. A relaxation stops, often at its first step in the second functional, once it is predicted to gain under 4 meV more in the first or 8 meV in the second, and that gain is counted. One that runs out of steps may have up to 50 meV left. The size correction (after Kumagai and Oba) uses a static permittivity of 5.0 to 5.4 by axis. Of three sites it is on the one that is lowest at a charge of +2, by 1.36 and 4.08 eV in PBEsol. Its other charges were started only there, and on another site its levels may differ. Of the five sites that O has, only three were calculated.", "VASP then ran HSE06 on five of the defect's structures and on the perfect cell, with the atoms held. Those are the states that were stable in r²SCAN or might become so, and the hybrid hasn't tested any other charge. The valence-band top is the perfect cell's highest level, moved by r²SCAN's step from its k-point to the true top, and the gap of 7.8 eV is HSE06's by our DFT code.", "As the Fermi level rises through the gap, the defect's charge goes from +2 to 0, then −1, then −2. (+2/0) lies 2.75 eV above the valence-band top and 5.10 eV below the conduction-band bottom. It takes more than one electron at once (negative U), and there the charge +1 lies 0.22 eV higher. (0/−1) lies 7.18 eV above the valence-band top and 0.66 eV below the conduction-band bottom. (−1/−2) lies 7.59 eV above the valence-band top and 0.25 eV below the conduction-band bottom.", "Counting from the valence-band top, the study from r²SCAN's energies, in the same gap, has (+2/0) at 2.71 eV; (0/−1) at 7.13 eV; (−1/−2) at 7.74 eV.", "At a charge of +2, one P atom nearby moves 1.3 Å away from the site, and then has 4 O at 1.50 to 1.63 Å. At a charge of 0, its nearest P (at first 1.51 Å away) moves about 0.2 Å inwards, and its nearest Si (at first 1.76 Å away) moves by under 0.05 Å on average. At a charge of −1, with one unpaired electron and 48% of the atoms' spin on one Si, its nearest P (at first 1.51 Å away) moves about 0.25 Å inwards, and its nearest Si (at first 1.76 Å away) moves by under 0.05 Å on average. At a charge of −2, its nearest P (at first 1.51 Å away) moves about 0.25 Å inwards, and its nearest Si (at first 1.76 Å away) moves by under 0.05 Å on average.", "That near the conduction-band bottom, and at so high a charge, (−1/−2) may not lie in the gap at all, given the error of the correction for the cell's size.", "In the study in r²SCAN, the last electron at a charge of −1 and −2 is bound hardly more deeply, if at all, than one that traps itself in the perfect crystal, which gains 1.28 eV with its self-interaction avoided. So it may belong or pass to the host, and those charges may not be stable. HSE06 often makes so wide a gap too narrow, by a few tenths of an eV or, in the widest, by over 2 eV, so levels may lie further from one edge or both than is given, and one just inside the true gap may be missed."]}, "run_times": {"this_property": ["Our DFT code, r²SCAN single point (36 atoms, 25 k-points): 10 s on 4 vCPUs (AMD EPYC).", "Our DFT code, HSE06 single point with band energies (36 atoms, 16 k-points, bands at 1 k-point): 66 s on 16 vCPUs (AMD EPYC).", "Our DFT code, r²SCAN single point with band energies (36 atoms, 4×4×4 k-mesh, bands at 4 k-points): 8 s on 16 vCPUs (AMD EPYC).", "Our DFT code, r²SCAN DFPT Γ-point phonons, permittivity and Born charges with their ground state (36 atoms, 25 k-points, further k-points of its own for the field's response): 82 s on 16 vCPUs (AMD EPYC).", "pydefect, finite-size charge corrections, 20 runs: 2 to 4 s each on 4 vCPUs, summing to 48 s.", "Its runs, timed or not, include those on the perfect crystal, and the semilocal search for the defect's structures."]}}